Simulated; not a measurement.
{"material": "Nb2Se", "space_group": "C2/m (12)", "method": "Plane-wave PAW DFT in our DFT code, on a perfect, fully ordered crystal, which may really be disordered, or stable only at another pressure or temperature. The main method, r²SCAN, relaxed it at 0 K within its space group, and searched its primitive cell for a lower electronic or magnetic state. Its Fermi surface is in r²SCAN, PBEsol, LAK (the meta-GGA of Lebeda, Aschebrock and Kümmel), HSE06 and r²SCAN with spin–orbit coupling, all from that structure and any moments, with no further search. Spin–orbit coupling is left out unless it's named. The interpolated bands were cut into sheets at a row of energies, for a thermal mean at 295 K, and Chambers's formula was summed over the electrons' semiclassical orbits on them, without magnetic breakdown. Except in any section on phonons, the scattering isn't calculated. Every state is assumed to have either the same mean free path λ or the same relaxation time, whose size then cancels from the weak-field Hall coefficient. In r²SCAN, PBEsol, LAK, HSE06 and r²SCAN with spin–orbit coupling the sheets are the program's coarser ones, since the run with the usual ones failed. The Hall tensors for assumed scattering in r²SCAN, PBEsol, LAK, HSE06 and r²SCAN with spin–orbit coupling, at 295 K, and any bands' parts of them, come instead from further runs, in which our own code summed the weak-field limit of Chambers's formula over the sheets' triangles, with no orbits. Those sheets were cut at the usual accuracy, though in PBEsol, LAK, HSE06 and r²SCAN with spin–orbit coupling without the program's optional refinement.", "definitions": "The Hall tensor R is that of E = (R B) × J, and is negative for electrons. Its mean is a third of its trace. The Hall density is 1/|eR|, from that mean, and counts the carriers only for a single round pocket. ρλ is the resistivity times an equal path, and its mean is that of the mean conductivity. The Hall mobility is the size of the mean R over the mean resistivity, so in an anisotropic metal it mixes directions. It's left out where the anisotropy is extreme, or puts it above the mobility for every choice of axes. The ballistic conductance is per area of the named plane. x lies along a, y in the plane of a and b, and z at right angles to both.", "tests": "Our tests, as shares of a Hall tensor's largest component (or of 0.5e-10 m³/C, if that is more), for assumed scattering: in the main method, finer meshes and sheets moved about 4,000 metals' tensors at 0 K by a median 0.3%, about one in 100 by over 10%, and the worst by 56%. Our own sum over the triangles stands in for the orbits where the usual sheets failed, where ρλ differs over tenfold between directions, or where the tensors at 0 and 295 K lie very far apart. In PBEsol, VASP with BoltzTraP2 repeated 131 cells of up to 8 atoms within a median 2.5% for equal paths and 5% for equal times, though a tenth were over about 20% off, and the worst 73%. The finer settings moved the mean transverse magnetoresistance at 100 T nm by a median 0.3% of itself and up to 20%, where it's over 0.001%. HSE06's k-mesh is twice as coarse as the others', and neither it nor the phonons' meshes were tested.", "lab_check": "Our Hall coefficients missed their lab check, which was fixed beforehand for equal paths. In 15 nonmagnetic compounds at room temperature, two of them silicides and none an aluminide, the main method's differed from the measured ones by a median 59%, with one sign wrong, and 5 of 14 elements' signs were wrong too. For equal times the compounds' differed by 57%, with no sign wrong. With the phonons' own scattering they differed by 39%, with no sign wrong, in the 14 that gave a value. Most of the measurements are of films or were read off figures, and three doubtful ones were left out. Other studies of three of our worst misses, which we looked for only afterwards, differ from those used by up to tenfold and lie nearer to ours, so these figures may overstate our errors up to twofold.", "series": ["The Nb–Se system: Hall coefficients"], "doubts": ["Some of these results are doubtful; see the notes after them."], "with_the_phonons'_scattering": "Its phonons weren't calculated, so its stability is unchecked too.", "Hall_coefficient_at_295_K_for_assumed_scattering_1e-10_m3_C": {"r²SCAN": {"equal_mean_free_paths": {"xx": -4.01, "xz": -0.661, "yy": -13.3, "zx": -0.63, "zz": -1.45, "mean": -6.25}, "equal_relaxation_times": {"xx": -4.72, "xz": -1.21, "yy": -9.7, "zx": -0.956, "zz": -4.47, "mean": -6.29}}, "PBEsol": {"equal_mean_free_paths": {"xx": -4.43, "xz": -0.061, "yy": -12.6, "zx": -0.083, "zz": -0.754, "mean": -5.94}, "equal_relaxation_times": {"xx": -5.02, "xz": -0.619, "yy": -9.8, "zx": -0.467, "zz": -3.41, "mean": -6.08}}, "LAK": {"equal_mean_free_paths": {"xx": -3.77, "xz": -0.69, "yy": -13.4, "zx": -0.627, "zz": -2.46, "mean": -6.54}, "equal_relaxation_times": {"xx": -4.77, "xz": -1.24, "yy": -9.42, "zx": -0.966, "zz": -5.86, "mean": -6.68}}, "HSE06": {"equal_mean_free_paths": {"xx": -3.23, "xz": -1.06, "yy": -15.6, "zx": -0.963, "zz": -2.59, "mean": -7.13}, "equal_relaxation_times": {"xx": -5.13, "xz": -1.75, "yy": -12.0, "zx": -1.34, "zz": -6.16, "mean": -7.77}}, "r²SCAN with spin–orbit coupling": {"equal_mean_free_paths": {"xx": -3.82, "xz": -0.572, "yy": -14.0, "zx": -0.535, "zz": -2.04, "mean": -6.61}, "equal_relaxation_times": {"xx": -4.24, "xz": -1.03, "yy": -8.32, "zx": -0.817, "zz": -5.18, "mean": -5.92}}}, "its_mean_for_equal_paths": {"sign": "All 5 methods with a value have it negative, though they share that assumption.", "range_across_methods_1e-10_m3_C": 1.19, "as_percent_of_their_mean_size": 18.0}, "from_that_mean": {"r²SCAN": {"sign": "as of electrons", "Hall_density_1e22_per_cm3": 0.998, "Hall_density_per_atom": 0.187, "Hall_mobility_for_each_nm_of_path_cm2_V_s": 2.44}, "PBEsol": {"sign": "as of electrons", "Hall_density_1e22_per_cm3": 1.05, "Hall_density_per_atom": 0.197, "Hall_mobility_for_each_nm_of_path_cm2_V_s": 2.33}, "LAK": {"sign": "as of electrons", "Hall_density_1e22_per_cm3": 0.954, "Hall_density_per_atom": 0.179, "Hall_mobility_for_each_nm_of_path_cm2_V_s": 2.54}, "HSE06": {"sign": "as of electrons", "Hall_density_1e22_per_cm3": 0.876, "Hall_density_per_atom": 0.164, "Hall_mobility_for_each_nm_of_path_cm2_V_s": 2.74}, "r²SCAN with spin–orbit coupling": {"sign": "as of electrons", "Hall_density_1e22_per_cm3": 0.944, "Hall_density_per_atom": 0.177, "Hall_mobility_for_each_nm_of_path_cm2_V_s": 2.48}}, "by_band_in_r²SCAN_for_equal_paths": {"about": "The bands near the Fermi level, upwards in energy, but for those with next to no part. Two that a screw axis sticks together on a face of the zone count as one.", "bands": [{"percent_of_the_conductivity": 1.3, "part_of_the_mean_Hall_coefficient_1e-10_m3_C": 0.88}, {"percent_of_the_conductivity": 44.7, "part_of_the_mean_Hall_coefficient_1e-10_m3_C": 6.88}, {"percent_of_the_conductivity": 53.9, "part_of_the_mean_Hall_coefficient_1e-10_m3_C": -13.9}, {"percent_of_the_conductivity": 0.1, "part_of_the_mean_Hall_coefficient_1e-10_m3_C": -0.063}]}, "magnetoresistance": {"about": "The rise of the resistivity in a field, in % and to no finer than 0.001, for equal paths. It depends only on the field times the path. A mean is over fields and currents along x, y and z. These values have no lab check.", "transverse_mean": {"r²SCAN": {"100 T nm": 3.8, "1000 T nm": 93.0}, "PBEsol": {"100 T nm": 3.9, "1000 T nm": 94.0}, "LAK": {"100 T nm": 3.7, "1000 T nm": 93.0}, "HSE06": {"100 T nm": 3.4, "1000 T nm": 91.0}, "r²SCAN with spin–orbit coupling": {"100 T nm": 3.4, "1000 T nm": 91.0}}, "longitudinal_mean": {"r²SCAN": {"100 T nm": 1.8, "1000 T nm": 42.0}, "PBEsol": {"100 T nm": 1.8, "1000 T nm": 39.0}, "LAK": {"100 T nm": 1.8, "1000 T nm": 43.0}, "HSE06": {"100 T nm": 1.7, "1000 T nm": 44.0}, "r²SCAN with spin–orbit coupling": {"100 T nm": 1.6, "1000 T nm": 41.0}}, "in_r²SCAN_at_100_T_nm": {"field along x": {"current along x": 2.0, "current along y": 3.6, "current along z": 3.7}, "field along y": {"current along x": 3.9, "current along y": 1.3, "current along z": 4.1}, "field along z": {"current along x": 4.0, "current along y": 3.4, "current along z": 2.1}}}, "Fermi_surface": {"r²SCAN": {"rho_lambda_1e-16_ohm_m2": {"xx": 27.1, "xz": -0.449, "yy": 21.4, "zx": -0.449, "zz": 29.8, "mean": 25.6}, "mean_speed_1e5_m_s": 3.11, "ballistic_conductance_1e15_S_m2": {"(001)": 0.263, "(100)": 0.28, "(010)": 0.32, "(110)": 0.321, "(101)": 0.271, "(011)": 0.318, "(111)": 0.317}}, "PBEsol": {"rho_lambda_1e-16_ohm_m2": {"xx": 27.6, "xz": -0.295, "yy": 20.9, "zx": -0.295, "zz": 29.8, "mean": 25.5}, "mean_speed_1e5_m_s": 3.02, "ballistic_conductance_1e15_S_m2": {"(001)": 0.262, "(100)": 0.278, "(010)": 0.326, "(110)": 0.325, "(101)": 0.271, "(011)": 0.324, "(111)": 0.322}}, "LAK": {"rho_lambda_1e-16_ohm_m2": {"xx": 26.9, "xz": -0.486, "yy": 21.7, "zx": -0.486, "zz": 30.1, "mean": 25.7}, "mean_speed_1e5_m_s": 3.13, "ballistic_conductance_1e15_S_m2": {"(001)": 0.261, "(100)": 0.28, "(010)": 0.316, "(110)": 0.317, "(101)": 0.27, "(011)": 0.314, "(111)": 0.313}}, "HSE06": {"rho_lambda_1e-16_ohm_m2": {"xx": 26.8, "xz": -1.07, "yy": 22.3, "zx": -1.07, "zz": 30.0, "mean": 26.0}, "mean_speed_1e5_m_s": 3.64, "ballistic_conductance_1e15_S_m2": {"(001)": 0.26, "(100)": 0.279, "(010)": 0.31, "(110)": 0.311, "(101)": 0.273, "(011)": 0.308, "(111)": 0.309}}, "r²SCAN with spin–orbit coupling": {"rho_lambda_1e-16_ohm_m2": {"xx": 28.4, "xz": -0.654, "yy": 22.0, "zx": -0.654, "zz": 31.6, "mean": 26.7}, "mean_speed_1e5_m_s": 3.0, "ballistic_conductance_1e15_S_m2": {"(001)": 0.25, "(100)": 0.268, "(010)": 0.309, "(110)": 0.31, "(101)": 0.259, "(011)": 0.307, "(111)": 0.306}}}, "at_0_K": {"Hall_coefficient_1e-10_m3_C": {"r²SCAN": {"equal_mean_free_paths": {"xx": -1.89, "xz": 0.184, "yy": -16.6, "zx": 0.074, "zz": 0.216, "mean": -6.09}, "equal_relaxation_times": {"xx": -3.84, "xz": -0.904, "yy": -13.0, "zx": -0.705, "zz": -4.95, "mean": -7.26}}}, "largest_change_of_a_component_with_finer_meshes_and_sheets_in_r²SCAN": {"equal_mean_free_paths": {"1e-10_m3_C": 0.016, "percent_of_the_largest_component": 0.1}, "equal_relaxation_times": {"1e-10_m3_C": 0.03, "percent_of_the_largest_component": 0.2}}}, "copper_calculated_likewise": {"Hall_coefficient_at_295_K_1e-10_m3_C": {"with_the_phonons'_scattering": {"r²SCAN": -0.399, "PBEsol": -0.389, "RPBE": -0.477}, "equal_mean_free_paths": {"r²SCAN": -0.357, "PBEsol": -0.358, "LAK": -0.35, "HSE06": -0.375}, "equal_relaxation_times": {"r²SCAN": -0.452, "PBEsol": -0.453, "LAK": -0.444, "HSE06": -0.472}}, "transverse_magnetoresistance_at_100_T_nm_percent": {"r²SCAN": 0.027, "PBEsol": 0.027, "LAK": 0.027, "HSE06": 0.028}}, "structure_in_r²SCAN": {"conventional_cell": {"lengths_A": [14.0575, 3.4366, 9.339], "angles_deg": [90.0, 92.45, 90.0]}, "primitive_vectors_A": [[7.0288, -1.7183, 0.0], [7.0288, 1.7183, 0.0], [-0.399, 0.0, 9.3305]], "fractional_sites": [["Nb", 0.0848, 0.0848, 0.3983], ["Nb", 0.9152, 0.9152, 0.6017], ["Nb", 0.2171, 0.2171, 0.1228], ["Nb", 0.7829, 0.7829, 0.8772], ["Nb", 0.2565, 0.2565, 0.6229], ["Nb", 0.7435, 0.7435, 0.3771], ["Nb", 0.4141, 0.4141, 0.3545], ["Nb", 0.5859, 0.5859, 0.6455], ["Se", 0.1403, 0.1403, 0.8593], ["Se", 0.8597, 0.8597, 0.1407], ["Se", 0.4234, 0.4234, 0.8147], ["Se", 0.5766, 0.5766, 0.1853]]}, "notes_on_the_results": {"doubts": ["In HSE06 the program warned of a possible lower state, with a gap or unpaired spins, though true metals can get that warning too. None was searched for."]}, "run_times": ["r²SCAN relaxation of the crystal, with a search for lower electronic states, in our DFT code (12 atoms): 929 s on 32 vCPUs (Intel Xeon).", "r²SCAN Fermi sheets at 295 K, with their orbits in a magnetic field, in our DFT code, in which at least one calculation stopped for want of memory: 266 s on 16 vCPUs (Intel Xeon).", "r²SCAN Fermi sheets at 295 K, with their orbits in a magnetic field, in our DFT code (12 atoms): 123 s on 16 vCPUs (Intel Xeon).", "r²SCAN Fermi sheets at 0 K, with their orbits in a magnetic field, in our DFT code, 2 runs (12 atoms): 59 to 295 s each on 16 vCPUs (AMD EPYC, Intel Xeon).", "PBEsol Fermi sheets at 295 K, with their orbits in a magnetic field, in our DFT code, in which at least one calculation stopped for want of memory: 558 s on 16 vCPUs (Intel Xeon).", "PBEsol Fermi sheets at 295 K, with their orbits in a magnetic field, in our DFT code (12 atoms): 142 s on 16 vCPUs (AMD EPYC 9755).", "LAK Fermi sheets at 295 K, with their orbits in a magnetic field, in our DFT code, in which at least one calculation stopped for want of memory: 261 s on 16 vCPUs (Intel Xeon).", "LAK Fermi sheets at 295 K, with their orbits in a magnetic field, in our DFT code (12 atoms): 248 s on 16 vCPUs (Intel Xeon).", "HSE06 Fermi sheets at 295 K, with their orbits in a magnetic field, in our DFT code, in which at least one calculation stopped for want of memory: 398 s on 16 vCPUs (AMD EPYC).", "HSE06 Fermi sheets at 295 K, with their orbits in a magnetic field, in our DFT code (12 atoms): 114 s on 16 vCPUs (Intel Xeon).", "r²SCAN with spin–orbit coupling Fermi sheets at 295 K, with their orbits in a magnetic field, in our DFT code, in which at least one calculation stopped for want of memory: 697 s on 16 vCPUs (Intel Xeon).", "r²SCAN with spin–orbit coupling Fermi sheets at 295 K, with their orbits in a magnetic field, in our DFT code (12 atoms): 342 s on 16 vCPUs (Intel Xeon).", "r²SCAN Fermi sheets at 295 K, for the sum over their triangles, in our DFT code (12 atoms): 601 s on 16 vCPUs (AMD EPYC).", "PBEsol Fermi sheets at 295 K, for the sum over their triangles, in our DFT code (12 atoms): 90 s on 16 vCPUs (AMD EPYC).", "LAK Fermi sheets at 295 K, for the sum over their triangles, in our DFT code (12 atoms): 101 s on 16 vCPUs (AMD EPYC).", "HSE06 Fermi sheets at 295 K, for the sum over their triangles, in our DFT code (12 atoms): 247 s on 16 vCPUs (AMD EPYC).", "r²SCAN with spin–orbit coupling Fermi sheets at 295 K, for the sum over their triangles, in our DFT code, in which at least one calculation stopped for want of memory: 606 s on 16 vCPUs (Intel Xeon).", "r²SCAN with spin–orbit coupling Fermi sheets at 295 K, for the sum over their triangles, in our DFT code (12 atoms): 626 s on 32 vCPUs (Intel Xeon)."]}